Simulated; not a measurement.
{"formula": "MnNi3", "space_group": "Pmmm", "property": "orbital make-up of the electronic states", "method": {"name": "r²SCAN, with Löwdin's projections of the states", "program": "our DFT code", "known_error": "In our tests on 61 crystals, our DFT code and VASP agreed within 0.05 eV on a centre and 1 point on a share nine times in ten, but another choice of orbitals often changes a share by 10 to 60% of itself, and typically moves a centre by 0.1 eV, or by 0.3 for an early metal's d and 0.7 for a metal's p."}, "notes": ["Our DFT code projects the states on free atoms' orbitals, made orthogonal by Löwdin's method, and our own script averages over energy, so counts and shares are approximate.", "A shell's centre is the mean energy of the middle 80% of its filled states, over all its element's atoms, and its marks are the means around their 10% and 90% points. Its count includes its share of the bonds, so a formally empty shell has one too.", "Energies are from the Fermi level, and states are counted down to −12 eV. A shell may have gaps between its marks, so its centre is a mean and needn't be a level. Weight in a distant band can pull a mark far out, and the centre too.", "Densities of states are of both spins, and are converged to about 5%, except beside narrow peaks and in dips. Those at the Fermi level are averaged over about 0.1 eV, so beside a steep edge they take in its tail.", "The rest of the states lies in shells that aren't named, such as most elements' outer s, or in no orbital, as between the atoms. Most metals' empty p shells aren't projected on, so their neighbours' counts and shares take in part of that weight.", "The remaining notes are on the crystal's structure and ground state.", "r²SCAN can give a metal moments that are too large, or that the real one lacks, and can choose the wrong order."], "structure": {"cell": {"a": 2.581, "b": 3.432, "c": 5.096}, "sites": [["Mn", "1a", 0, 0, 0], ["Ni", "1c", 0, 0, 0.5], ["Ni", "2t", 0.5, 0.5, 0.2621]], "relaxed_in": "r²SCAN", "starting_structure": "a calculated one from the Alexandria database"}, "values": {"filled_shells": {"Mn 3d": {"electrons_per_atom": 5.7, "centre_eV": -2.5, "lower_mark_eV": -4.5, "upper_mark_eV": -0.7}, "Ni 3d": {"electrons_per_atom": 8.8, "centre_eV": -2.11, "lower_mark_eV": -4.0, "upper_mark_eV": -0.7}}, "states_at_the_fermi_level_per_eV_per_atom": 0.68, "mean_states_per_eV_per_atom_in_ranges_from_the_fermi_level": {"−1.5 to 0 eV": 1.9, "−0.3 to 0 eV": 0.87, "0 to 0.3 eV": 0.61, "0 to 1.5 eV": 0.53}, "shares_at_the_fermi_level_percent": {"Ni 3d": 78, "Mn 3d": 9, "the rest": 13}, "states_at_the_fermi_level_per_eV_per_atom_of_its_element": {"Mn 3d": 0.24, "Ni 3d": 0.71}}, "ground_state": {"method": "r²SCAN", "program": "our DFT code", "energy_above_hull_meV_per_atom": 93, "magnetic_order": "ferromagnetic"}, "notes_on_the_results": {"notes": ["Within 1.5 eV of the Fermi level the density of states, per eV and atom and averaged over about 0.1 eV, is highest (2.67) at the lower end of that range. Within 1.5 eV of the Fermi level it is lowest (0.44) at +0.90 eV.", "The remaining notes are on the crystal's structure and ground state.", "The crystal lies 93 meV per atom above another structure of this formula, a measured one (COD 1523338) in space group Pm-3m."]}, "run_times": {"this_property": ["Our DFT code, r²SCAN single point with density of states (4 atoms, 980 k-points, 6,175-point k-mesh for the density of states, spin-polarised): 25 s on 16 vCPUs (Intel Xeon)."]}}